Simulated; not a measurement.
{"formula": "La2Ni3AuSn4", "space_group": "P-4m2", "property": "optical response and colour of a metal", "method": {"name": "r²SCAN", "program": "dft", "known_error": "In our tests on 21 metals, its reflectance near 633 nm missed the measured one by 4 percentage points in the median, but by 19 to 28 in copper, TiN and AuAl₂, and in an earlier test by 38 in VN."}, "notes": ["The spectrum is that of independent particles, without local fields or spin–orbit coupling. The free electrons' damping isn't calculated, but taken as 0.1 eV. The transitions between bands are smeared by 0.1 eV, and their lifetimes, which would smooth peaks and dips, are left out.", "A reflectance is a flat surface's at normal incidence, and the colour is that of its mirror reflection in daylight. They and ε are means over polarisations. The film is free-standing and has that mean ε, and the sunlight is AM1.5G. The sphere is far smaller than the wavelength, and a value for a range is a mean over photon energy. The dip is the lowest clear local minimum from 390 to 750 nm, and its place is only rough.", "r²SCAN misplaces the f levels of La, so the transitions from or to them are unreliable.", "The lowest plasmon is taken as the first energy at which ε₁ rises through zero with an ε₂ under 2, or under 5 if that zero is sharp. The strongest peak of energy loss can lie far higher. Over 8 eV ε₁ often grazes zero, so the plasmon can be many eV wide, and another zero could have counted. Its energy hasn't been tested against measurement."], "structure": {"cell": {"a": 4.509, "c": 10.424}, "sites": [["La", "2g", 0, 0.5, 0.2475], ["Ni", "1a", 0, 0, 0], ["Ni", "2g", 0, 0.5, 0.6193], ["Au", "1b", 0.5, 0.5, 0], ["Sn", "1c", 0.5, 0.5, 0.5], ["Sn", "1d", 0, 0, 0.5], ["Sn", "2g", 0, 0.5, 0.8598]], "relaxed_in": "r²SCAN", "starting_structure": "a calculated one from the Alexandria database"}, "values": {"unscreened_plasma_energy_of_free_electrons_eV": 4.46, "least_unscreened_plasma_energy_over_polarisations_eV": 3.99, "polarisation_of_plasmon_and_onset": "across c", "lowest_plasmon_eV": 13.69, "interband_onset_eV": null, "reflectance_percent": {"450 nm": 41, "550 nm": 47, "633 nm": 50, "650 nm": 49}, "permittivity_at_633_nm": {"ε1": -0.67, "ε2": 16}, "dip_in_reflectance": {"wavelength_nm": 410, "reflectance_percent": 38}, "interband_ε2": {"0.5 eV": 47, "0.75 eV": 33, "1 eV": 23, "1.25 eV": 17, "1.5 eV": 17, "2 eV": 15, "3 eV": 10, "5 eV": 8.2}, "plasmonic_quality_−ε1/ε2_at_633_nm": 0.04, "colour_CIELAB": {"L*": 74, "a*": 1, "b*": 7, "C*": 7}, "sunlight_absorbed_by_an_opaque_piece_percent": 45, "daylight_through_a_10_nm_film_percent": 33, "width_of_hyperbolic_range_eV": 0.0, "absorption_of_a_small_sphere_in_water_um2_per_um3": {"400 to 700 nm": 18, "700 to 1350 nm": 7.8}, "mean_interband_ε2_from_800_to_2500_nm": 26}, "ground_state": {"method": "r²SCAN", "program": "dft", "energy_above_hull_meV_per_atom": 23, "magnetic_order": "none"}, "notes_on_the_results": {"notes": ["The free electrons' plasma energy is 4.46 eV (4.7 across c and 4.0 along c). The plasmon is given for light polarised across c, where the crystal conducts best. That polarisation's ε₁ first rises through zero at 1.37 eV, but with an ε₂ of 20 that is too damped to count as a plasmon. The lowest zero that is sharp, or has little loss, is the plasmon at 13.69 eV.", "Up to 8 eV, the mean ε₂ of the transitions between bands has a local peak of 13 at 3.6 eV. For light polarised across c, the ε₂ of the transitions between bands is already over 1 at 0.3 eV, the lowest energy that is looked at, so no onset is given. A clear window, in which it stays under 1 just above the plasmon, is looked for only where the plasmon lies under 5 eV.", "At 633 nm, by axis, ε is −2.5 + 18i across c and 2.9 + 11i along c. Depending on the polarisation, it reflects 55% across c and 40% along c, a contrast of 15 points.", "The absorption of a small sphere of it in water has no strong, clear peak between 0.5 and 5 eV, but rises to 58 μm² per μm³ by 5 eV. The sphere's plasmon needs ε₁ near −3.5 and a small ε₂.", "From 1.85 eV to 2.43 eV, ε₁ is negative for one polarisation and positive for another, and that is the widest of several such stretches. But to count as hyperbolic it has to be larger in size than ε₂ in both, and no such range is 0.05 eV wide. Within that stretch it comes nearest at 2.08 eV, where ε is −3.1 + 15i across c and 3.3 + 12i along c."]}, "run_times": {"this_property": ["r²SCAN single point with independent-particle optics (10 atoms, 294 k-points, 147-point k-mesh for the optics, 178 bands, k·p interpolation between the k-points): 2.5 min on 4 vCPUs (AMD EPYC)."]}}